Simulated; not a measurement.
{"property": "binding energies and charge levels of a defect pair", "host": "bixbyite In₂O₃", "formula": "In2O3", "space_group": "Ia-3", "defect": "Si on a site of In next to Zr on a site of In", "symbol": "Si_In–Zr_In", "method": "The defects' values and the gaps are calculated by DFT, and not measured. The main ones are the hybrid HSE06's, with PBE0's and r²SCAN's beside them where those were obtained. The program is the DFT code, a plane-wave PAW code, at 420 eV, with one mean-value k-point in each supercell. In every functional the cell is held at r²SCAN's lattice, and the host's sites and the distances between them are r²SCAN's. At each charge r²SCAN relaxed many starts in the small cell (sites, bonds made or broken, spins and random moves), and the best of those in the main cell. HSE06 then relaxed the best few at the charges that might be stable, with further starts where a carrier might settle on one atom. PBE0, whose gap is wider, relaxed HSE06's lowest states again. Charged cells have Kumagai and Oba's correction (Phys. Rev. B 89, 195205), by our own code, with the static permittivity. Band edges are the perfect crystal's in the same functional, a hybrid's from a coarse mesh plus r²SCAN's change to a fine one, and they aren't shifted to the measured gap. As a check of the size, r²SCAN's lowest structures were relaxed again in the large cell. There is no spin–orbit coupling, dispersion term or vibrational energy. Each run's spin is collinear and fixed. Open shells with no net spin were tried only on dangling bonds in a covalent crystal, or where some moments had turned over by themselves. Holes on separate anions were mostly tried only with parallel spins, so their net spin is undecided.", "known_error": "Against 60 measured levels of pairs, most of them in Si and none a deep one in an oxide, this method's HSE06 missed by 0.09 eV on average and by at most 0.42, so close levels or spins may be in the wrong order, and 14 of the 60 came out metastable or at or beyond a band's edge. Against 18 measured binding energies HSE06 missed by 0.21 eV on average and by at most 0.74, nearly always binding too strongly. Other functionals' values weren't checked against measurements. Levels in wide-gap oxides and nitrides are probably less sure, since they move with the share of exact exchange. The large cell moved about 95% of r²SCAN's levels and bindings by 0.09 eV or less, though it tends to move a layered host's further. Searching 61 defects again, with three times the random moves, found a lower state in HSE06 for 5 of them, by 0.2 to 0.5 eV, and at 7 of 183 stable charges.", "definitions": "The two parts are nearest neighbours of their kinds of site, and an interstitial lies beside its partner or on an atom beside it. A binding energy is the separate parts' energy less the pair's, so it's positive where they attract. At a fixed charge the parts share it in the cheapest way that their counted states allow, which may leave a hole (h⁺) or an electron (e⁻) to the crystal. At a given Fermi level each has its own stable charge, and electrons come and go at that level. A neutral defect is the lowest of its neutral state and its charged ones with their carriers given to the crystal, at the band's edge or self-trapped. Each charge has the lowest sites, shape and spin that were found for it, so a level may join states on unlike sites. Levels are thermodynamic. Stable charges, structures and unlabelled values are HSE06's. A level at or just beyond an edge is of a localised state, and may lie inside the real gap, above all where HSE06's is too narrow. Another functional's values are for the same charges, from its own valence band, and may lie outside its own gap. They're left out where no such state was obtained in it, or its lowest isn't counted. A state isn't counted if a carrier has over 30% of its weight spread on the far half of the atoms, so shallow, hydrogen-like levels are missing, and such a donor or acceptor shows as charged across the gap. Nor is one in which the host breaks down at an extreme charge, by joining its anions with more holes than the parts bring or by further atoms leaving their sites, though most that have a milder charge's shape do count, as do most pairs with v_O at +2. Such states weren't searched in full. A state's energy is its cell's less the perfect cell's, with its electrons exchanged at the valence band's top and no reservoir for its atoms. Its nearest atoms are in Å from its middle. An atom's moment is the spin in its share of the cell, which can be a neighbour's dangling bond's. A small v is a vacancy.", "band_gap_eV": {"HSE06": 2.6, "PBE0": 3.3, "r2SCAN": 1.66}, "binding_energies": {"at_fixed_charge": [{"reaction": "Si_In(+1) + Zr_In(+1) → Si_In–Zr_In(+2)", "binding_eV": {"HSE06": -0.04, "PBE0": -0.03, "r2SCAN": -0.11, "r2SCAN_in_the_large_cell": -0.13}}], "by_fermi_level_in_HSE06": [{"fermi_level": "the host's own trapped hole's", "reaction": "Si_In(+1) + Zr_In(+1) → Si_In–Zr_In(+2)", "binding_eV": {"HSE06": -0.04}}, {"fermi_level": "mid-gap", "reaction": "Si_In(+1) + Zr_In(+1) → Si_In–Zr_In(+2)", "binding_eV": {"HSE06": -0.04}}, {"fermi_level": "the conduction band's bottom", "reaction": "Si_In(+1) + Zr_In(+1) → Si_In–Zr_In(+2)", "binding_eV": {"HSE06": -0.04}}], "between_neutral_defects_in_HSE06": {"binding_eV": {"HSE06": -0.04}, "with_their_carriers_in_the_crystal": ["Si_In–Zr_In(+2)", "Si_In(+1)", "Zr_In(+1)"]}, "further_apart_in_r2SCAN": {"charge": 2, "about": "Some pairings beyond nearest neighbours, on the nearest pair's kinds of site, each relaxed once at its spin, with no search. A negative energy means that it's bound more strongly.", "pairings": [{"sites_apart_Å": 5.08, "energy_above_the_nearest_pair_eV": {"r2SCAN": 0.27}}, {"sites_apart_Å": 5.08, "energy_above_the_nearest_pair_eV": {"r2SCAN": 0.35}}, {"sites_apart_Å": 5.13, "energy_above_the_nearest_pair_eV": {"r2SCAN": 0.26}}, {"sites_apart_Å": 5.13, "energy_above_the_nearest_pair_eV": {"r2SCAN": 0.32}}]}}, "stable_charges_in_HSE06": [2], "charge_transition_levels": [], "parts_alone": {"Si_In": {"stable_charges_in_HSE06": [1], "charge_transition_levels": []}, "Zr_In": {"stable_charges_in_HSE06": [1], "charge_transition_levels": []}}, "states": [{"method": "HSE06", "charge": 2, "stable_for_fermi_levels_eV": [0.0, 2.6], "net_spin_μB": 0, "structure": "One Si lies 0.31 Å from a 6-fold site of In, with 4 O at 1.67 to 1.69 Å. One Zr lies on a 6-fold site of In, with 6 O at 1.98 to 2.28 Å. Those two atoms are 3.49 Å apart.", "energy_eV": {"HSE06": 6368.666}, "of_which_Kumagai_Oba_correction_eV": 0.413, "nearest_atoms": ["Si 1.22 -1.24 -0.14", "Zr -1.22 1.24 0.14", "O 2.28 -2.11 0.83", "O 0.40 -2.21 -1.24", "O 2.27 -0.34 -1.10", "O 0.41 -0.17 0.89", "O -0.50 0.47 -1.54", "O -2.24 2.42 -1.24", "O 0.05 2.67 0.96", "O -2.47 -0.23 0.94", "O -2.65 2.45 1.42", "O -0.41 -2.82 1.27"], "next_state_found": {"method": "HSE06", "higher_by_eV": {"HSE06": 0.23}, "net_spin_μB": 0, "structure": "One Zr lies on a 6-fold site of In, with 6 O at 2.05 to 2.17 Å. One Si lies on a 6-fold site of In, with 6 O at 1.85 to 1.89 Å. Those two atoms are 3.79 Å apart."}}], "search": {"charges_tried": [0, 1, 2], "r2SCAN_relaxations_in_the_small_cell": 199, "r2SCAN_relaxations_in_the_main_cell": 9, "HSE06_relaxations": 4}, "host_crystal": {"lattice": "relaxed in r²SCAN", "primitive_cell_Å": ["5.0785 5.0785 5.0785", "5.0785 -5.0785 -5.0785", "-5.0785 5.0785 -5.0785"], "atoms_Å": ["In 0.0000 0.0000 0.0000", "In 0.0000 5.0785 0.0000", "In 0.0000 0.0000 -5.0785", "In 5.0785 0.0000 0.0000", "In -2.1945 5.0785 -2.5393", "In 7.2731 0.0000 -2.5393", "In 2.1945 0.0000 -2.5393", "In 2.8840 5.0785 -2.5393", "In 2.5393 2.8840 0.0000", "In 2.5393 2.1945 -5.0785", "In 7.6178 2.1945 0.0000", "In -2.5393 2.8840 -5.0785", "In 0.0000 2.5393 -7.2731", "In 5.0785 2.5393 2.1945", "In 5.0785 2.5393 -2.8840", "In 0.0000 2.5393 -2.1945", "O 0.9685 1.4232 -3.7361", "O 4.1100 3.6553 -1.3424", "O -0.9685 3.6553 -3.7361", "O 6.0471 1.4232 -1.3424", "O 0.9685 8.7339 -1.3424", "O 4.1100 -3.6553 -3.7361", "O -0.9685 6.5017 -1.3424", "O 6.0471 -1.4232 -3.7361", "O 1.3424 6.0471 -3.6553", "O 3.7361 -0.9685 -1.4232", "O 1.3424 4.1100 -1.4232", "O 3.7361 0.9685 -3.6553", "O 3.7361 6.0471 3.6553", "O 1.3424 -0.9685 -8.7339", "O 3.7361 4.1100 1.4232", "O 1.3424 0.9685 -6.5017", "O 1.4232 6.4210 0.9685", "O 3.6553 -1.3424 -6.0471", "O 3.6553 6.4210 -0.9685", "O 1.4232 -1.3424 -4.1100", "O 3.6553 3.7361 -4.1100", "O 1.4232 1.3424 -0.9685", "O 1.4232 3.7361 -6.0471", "O 3.6553 1.3424 0.9685"], "static_permittivity_in_r2SCAN_xx_yy_zz": [10.5, 10.5, 10.5], "supercells": {"small": {"atoms": 80, "nearest_image_Å": 10.2}, "main": {"atoms": 160, "nearest_image_Å": 14.4, "matrix": [[-1, 1, 0], [-1, -1, -2], [-1, -2, -1]], "k_point": [-0.02, 0.52, -0.25]}, "large": {"atoms": 320, "nearest_image_Å": 17.6}}}, "notes_on_the_results": {"notes_with_values_in_HSE06_unless_they_name_another_method": ["In HSE06 the host traps a hole by itself, 0.11 eV from the band's edge, so a further one that a defect holds no more than 0.05 eV deeper isn't counted."]}, "run_times": ["search of many r²SCAN relaxations, four at a time, in the small cell, 7 runs (80 atoms): 534 to 1,837 s each on 16 vCPUs (AMD EPYC).", "r²SCAN relaxation, in the main cell, 14 runs: 64 to 240 s each on 8 vCPUs (AMD EPYC).", "HSE06 band edges, in the primitive cell (40 atoms): 15 s on 32 vCPUs (AMD EPYC).", "r²SCAN band edges, in the primitive cell, 2 runs (40 atoms): 7 to 12 s each on 32 vCPUs (AMD EPYC).", "HSE06 relaxation, in the main cell, 5 runs: 6 to 8 s each on one H100.", "r²SCAN relaxation, in the large cell: 54 s on 32 vCPUs (AMD EPYC).", "r²SCAN relaxation, in the large cell: 7 s on one H100.", "PBE0 relaxation, in the main cell, 2 runs: 6 to 7 s each on one H100.", "PBE0 band edges, in the primitive cell (40 atoms): 12 s on 32 vCPUs (AMD EPYC)."]}